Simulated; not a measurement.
{"series": "Adatoms on Ir(100)", "what_changes": "the adatom", "about": "These values are gathered from the members' own records, and the series may have further members that aren't given here. A pair of members is compared in the methods that have both. The methods disagree on it if two put it in opposite orders, each by more than any stated margin, and it's otherwise too close to tell if one is within that margin. Signs are counted likewise. A percentage is null where the mean size is within the margin. Agreement between methods doesn't show that they're right.", "quantities": [{"quantity": "barrier for hopping, in the easiest direction, in eV", "methods_and_checks": ["Plane-wave PAW in the DFT code. Sites and paths were searched on a learned potential that was corrected to each member's first method, and were converged in every semilocal one, while any hybrid's values are single points. A barrier for hopping is the highest saddle on the lowest route that was found from the adatom's lowest site to a copy of it, less that site's energy. On flat faces, mostly of metals, r²SCAN+rVV10's barriers have a median error of 26% against 87 measurements, which misses our mark of 20%."], "members": [{"member": "H", "r²SCAN+rVV10": 0.123, "PBEsol": 0.137, "RPBE": 0.1}, {"member": "B", "r²SCAN+rVV10": 1.744, "PBEsol": 1.804, "RPBE": 1.651}, {"member": "C", "r²SCAN+rVV10": 1.051, "PBEsol": 1.174, "RPBE": 0.936}, {"member": "N", "r²SCAN+rVV10": 0.218, "PBEsol": 0.282, "RPBE": 0.173}, {"member": "O", "r²SCAN+rVV10": 0.31, "PBEsol": 0.316, "RPBE": 0.406}, {"member": "F", "r²SCAN+rVV10": 0.285, "PBEsol": 0.223, "RPBE": 0.134}, {"member": "Na", "r²SCAN+rVV10": 0.137, "PBEsol": 0.136, "RPBE": 0.132}, {"member": "Mg", "r²SCAN+rVV10": 0.661, "PBEsol": 0.63, "RPBE": 0.598}, {"member": "Al", "r²SCAN+rVV10": 1.185, "PBEsol": 1.137, "RPBE": 1.049}, {"member": "Si", "r²SCAN+rVV10": 1.326, "PBEsol": 1.318, "RPBE": 1.177}, {"member": "P", "r²SCAN+rVV10": 1.272, "PBEsol": 1.308, "RPBE": 1.144}, {"member": "S", "r²SCAN+rVV10": 0.951, "PBEsol": 1.01, "RPBE": 0.806}, {"member": "Cl", "r²SCAN+rVV10": 0.182, "PBEsol": 0.157, "RPBE": 0.266}, {"member": "Ti", "r²SCAN+rVV10": 1.021, "PBEsol": 1.007, "RPBE": 0.928}, {"member": "V", "r²SCAN+rVV10": 1.068, "PBEsol": 1.088, "RPBE": 1.005}, {"member": "Cr", "note": "Its own record lists a doubt.", "r²SCAN+rVV10": 0.774, "PBEsol": 0.886, "RPBE": 0.745}, {"member": "Mn", "r²SCAN+rVV10": 0.76, "PBEsol": 0.838, "RPBE": 0.7}, {"member": "Fe", "r²SCAN+rVV10": 1.085, "PBEsol": 1.045, "RPBE": 0.924}, {"member": "Co", "note": "Its own record lists a doubt.", "r²SCAN+rVV10": 0.92, "PBEsol": 0.987, "RPBE": 0.839}, {"member": "Ni", "note": "Its own record lists a doubt.", "r²SCAN+rVV10": 0.931, "PBEsol": 0.916, "RPBE": 0.781}, {"member": "Cu", "r²SCAN+rVV10": 0.722, "PBEsol": 0.741, "RPBE": 0.587}, {"member": "Zn", "r²SCAN+rVV10": 0.761, "PBEsol": 0.74, "RPBE": 0.585}, {"member": "Ga", "r²SCAN+rVV10": 0.908, "PBEsol": 0.881, "RPBE": 0.691}, {"member": "Ge", "r²SCAN+rVV10": 0.937, "PBEsol": 0.941, "RPBE": 0.782}, {"member": "Y", "r²SCAN+rVV10": 0.704, "PBEsol": 0.713, "RPBE": 0.66}, {"member": "Zr", "r²SCAN+rVV10": 1.077, "PBEsol": 1.087, "RPBE": 1.0}, {"member": "Nb", "r²SCAN+rVV10": 1.281, "PBEsol": 1.29, "RPBE": 1.186}, {"member": "Mo", "r²SCAN+rVV10": 1.352, "PBEsol": 1.366, "RPBE": 1.252}, {"member": "Ru", "r²SCAN+rVV10": 1.161, "PBEsol": 1.165, "RPBE": 1.039}, {"member": "Rh", "r²SCAN+rVV10": 1.06, "PBEsol": 1.091, "RPBE": 0.95}, {"member": "Pd", "r²SCAN+rVV10": 0.876, "PBEsol": 0.904, "RPBE": 0.737}, {"member": "Ag", "r²SCAN+rVV10": 0.499, "PBEsol": 0.536, "RPBE": 0.377}, {"member": "In", "r²SCAN+rVV10": 0.579, "PBEsol": 0.58, "RPBE": 0.395}, {"member": "Sn", "r²SCAN+rVV10": 0.737, "PBEsol": 0.741, "RPBE": 0.615}, {"member": "Sb", "r²SCAN+rVV10": 1.117, "PBEsol": 1.099, "RPBE": 0.989}, {"member": "Hf", "r²SCAN+rVV10": 1.302, "PBEsol": 1.273, "RPBE": 1.186}, {"member": "Ta", "r²SCAN+rVV10": 1.592, "PBEsol": 1.555, "RPBE": 1.457}, {"member": "W", "r²SCAN+rVV10": 1.739, "PBEsol": 1.69, "RPBE": 1.58}, {"member": "Re", "r²SCAN+rVV10": 1.619, "PBEsol": 1.635, "RPBE": 1.491}, {"member": "Os", "r²SCAN+rVV10": 1.428, "PBEsol": 1.437, "RPBE": 1.291}, {"member": "Ir", "r²SCAN+rVV10": 1.238, "PBEsol": 1.228, "RPBE": 1.069}, {"member": "Pt", "r²SCAN+rVV10": 1.048, "PBEsol": 1.072, "RPBE": 0.895}, {"member": "Au", "r²SCAN+rVV10": 0.597, "PBEsol": 0.647, "RPBE": 0.455}, {"member": "Pb", "r²SCAN+rVV10": 0.543, "PBEsol": 0.562, "RPBE": 0.457}, {"member": "Bi", "r²SCAN+rVV10": 0.979, "PBEsol": 0.966, "RPBE": 0.863}], "agreement": {"margin": 0.02, "all methods": {"on_each_member's_sign": {"agree": 45, "disagree": 0}, "on_each_pair's_order": {"agree": 916, "disagree": 24, "too_close_to_tell": 50}}, "PBEsol against r²SCAN+rVV10": {"on_each_member's_sign": {"agree": 45, "disagree": 0}, "on_each_pair's_order": {"agree": 936, "disagree": 12, "too_close_to_tell": 42}, "mean_difference": 0.0106, "mean_absolute_difference_as_percent_of_the_mean_size": 3.3, "mean_absolute_difference_in_changes_between_members_as_percent_of_their_mean_size": 9.4}, "RPBE against r²SCAN+rVV10": {"on_each_member's_sign": {"agree": 45, "disagree": 0}, "on_each_pair's_order": {"agree": 932, "disagree": 13, "too_close_to_tell": 45}, "mean_difference": -0.106, "mean_absolute_difference_as_percent_of_the_mean_size": 12.3, "mean_absolute_difference_in_changes_between_members_as_percent_of_their_mean_size": 13.7}}}, {"quantity": "adsorption energy, in eV", "methods_and_checks": ["Plane-wave PAW in the DFT code. Sites and paths were searched on a learned potential that was corrected to each member's first method, and were converged in every semilocal one, while any hybrid's values are single points. An adsorption energy is from the clean slab and the free atom, and is negative where the atom binds. Against 26 measured adsorption energies of metal atoms, nearly all on metals, r²SCAN+rVV10's median error is 26% (0.53 eV; always guessing the measured median gives 15%), and it binds too strongly in 21. That misses our mark of 10%."], "members": [{"member": "H", "r²SCAN+rVV10": -3.122, "PBEsol": -3.148, "RPBE": -2.803}, {"member": "B", "r²SCAN+rVV10": -7.931, "PBEsol": -8.199, "RPBE": -7.252}, {"member": "C", "r²SCAN+rVV10": -7.951, "PBEsol": -8.58, "RPBE": -7.454}, {"member": "N", "r²SCAN+rVV10": -5.081, "PBEsol": -5.858, "RPBE": -4.868}, {"member": "O", "r²SCAN+rVV10": -4.965, "PBEsol": -5.513, "RPBE": -4.607}, {"member": "F", "r²SCAN+rVV10": -3.841, "PBEsol": -4.066, "RPBE": -3.399}, {"member": "Na", "r²SCAN+rVV10": -3.218, "PBEsol": -3.052, "RPBE": -2.645}, {"member": "Mg", "r²SCAN+rVV10": -3.911, "PBEsol": -3.652, "RPBE": -2.985}, {"member": "Al", "r²SCAN+rVV10": -6.005, "PBEsol": -5.888, "RPBE": -5.026}, {"member": "Si", "r²SCAN+rVV10": -7.297, "PBEsol": -7.358, "RPBE": -6.367}, {"member": "P", "r²SCAN+rVV10": -6.724, "PBEsol": -6.986, "RPBE": -5.922}, {"member": "S", "r²SCAN+rVV10": -6.249, "PBEsol": -6.529, "RPBE": -5.39}, {"member": "Cl", "r²SCAN+rVV10": -3.668, "PBEsol": -3.74, "RPBE": -2.974}, {"member": "Ti", "r²SCAN+rVV10": -7.28, "PBEsol": -7.986, "RPBE": -6.821}, {"member": "V", "r²SCAN+rVV10": -6.104, "PBEsol": -6.924, "RPBE": -5.779}, {"member": "Cr", "note": "Its own record lists a doubt.", "r²SCAN+rVV10": -4.311, "PBEsol": -4.667, "RPBE": -3.744}, {"member": "Mn", "r²SCAN+rVV10": -4.818, "PBEsol": -5.024, "RPBE": -4.026}, {"member": "Fe", "r²SCAN+rVV10": -5.511, "PBEsol": -5.842, "RPBE": -4.643}, {"member": "Co", "note": "Its own record lists a doubt.", "r²SCAN+rVV10": -5.058, "PBEsol": -5.568, "RPBE": -4.278}, {"member": "Ni", "note": "Its own record lists a doubt.", "r²SCAN+rVV10": -4.918, "PBEsol": -5.447, "RPBE": -4.236}, {"member": "Cu", "r²SCAN+rVV10": -4.459, "PBEsol": -4.354, "RPBE": -3.401}, {"member": "Zn", "r²SCAN+rVV10": -3.093, "PBEsol": -2.886, "RPBE": -2.002}, {"member": "Ga", "r²SCAN+rVV10": -5.15, "PBEsol": -5.069, "RPBE": -4.076}, {"member": "Ge", "r²SCAN+rVV10": -6.43, "PBEsol": -6.472, "RPBE": -5.426}, {"member": "Y", "r²SCAN+rVV10": -7.852, "PBEsol": -7.851, "RPBE": -6.743}, {"member": "Zr", "r²SCAN+rVV10": -8.715, "PBEsol": -9.25, "RPBE": -7.965}, {"member": "Nb", "r²SCAN+rVV10": -8.176, "PBEsol": -8.828, "RPBE": -7.515}, {"member": "Mo", "r²SCAN+rVV10": -6.047, "PBEsol": -6.997, "RPBE": -5.622}, {"member": "Ru", "r²SCAN+rVV10": -6.127, "PBEsol": -6.823, "RPBE": -5.332}, {"member": "Rh", "r²SCAN+rVV10": -5.592, "PBEsol": -6.345, "RPBE": -4.918}, {"member": "Pd", "r²SCAN+rVV10": -4.769, "PBEsol": -4.726, "RPBE": -3.572}, {"member": "Ag", "r²SCAN+rVV10": -3.563, "PBEsol": -3.446, "RPBE": -2.516}, {"member": "In", "r²SCAN+rVV10": -4.598, "PBEsol": -4.48, "RPBE": -3.526}, {"member": "Sn", "r²SCAN+rVV10": -5.974, "PBEsol": -5.948, "RPBE": -4.937}, {"member": "Sb", "r²SCAN+rVV10": -5.93, "PBEsol": -6.042, "RPBE": -4.956}, {"member": "Hf", "r²SCAN+rVV10": -9.186, "PBEsol": -9.339, "RPBE": -8.01}, {"member": "Ta", "r²SCAN+rVV10": -9.495, "PBEsol": -9.914, "RPBE": -8.443}, {"member": "W", "r²SCAN+rVV10": -7.961, "PBEsol": -8.659, "RPBE": -7.244}, {"member": "Re", "r²SCAN+rVV10": -7.064, "PBEsol": -7.644, "RPBE": -6.1}, {"member": "Os", "r²SCAN+rVV10": -7.176, "PBEsol": -7.85, "RPBE": -6.268}, {"member": "Ir", "r²SCAN+rVV10": -6.714, "PBEsol": -7.393, "RPBE": -5.837}, {"member": "Pt", "r²SCAN+rVV10": -6.193, "PBEsol": -6.412, "RPBE": -5.091}, {"member": "Au", "r²SCAN+rVV10": -4.162, "PBEsol": -4.067, "RPBE": -2.983}, {"member": "Pb", "r²SCAN+rVV10": -5.507, "PBEsol": -5.519, "RPBE": -4.552}, {"member": "Bi", "r²SCAN+rVV10": -5.481, "PBEsol": -5.659, "RPBE": -4.593}], "agreement": {"margin": 0.02, "all methods": {"on_each_member's_sign": {"agree": 45, "disagree": 0}, "on_each_pair's_order": {"agree": 935, "disagree": 45, "too_close_to_tell": 10}}, "PBEsol against r²SCAN+rVV10": {"on_each_member's_sign": {"agree": 45, "disagree": 0}, "on_each_pair's_order": {"agree": 944, "disagree": 36, "too_close_to_tell": 10}, "mean_difference": -0.281, "mean_absolute_difference_as_percent_of_the_mean_size": 5.8, "mean_absolute_difference_in_changes_between_members_as_percent_of_their_mean_size": 20.4}, "RPBE against r²SCAN+rVV10": {"on_each_member's_sign": {"agree": 45, "disagree": 0}, "on_each_pair's_order": {"agree": 949, "disagree": 28, "too_close_to_tell": 13}, "mean_difference": 0.812, "mean_absolute_difference_as_percent_of_the_mean_size": 13.9, "mean_absolute_difference_in_changes_between_members_as_percent_of_their_mean_size": 15.7}}}, {"quantity": "barrier for exchange with a surface atom, in eV", "methods_and_checks": ["Plane-wave PAW in the DFT code. Sites and paths were searched on a learned potential that was corrected to each member's first method, and were converged in every semilocal one, while any hybrid's values are single points. In an exchange the adatom takes a surface atom's place, and that atom becomes the adatom. On flat faces, mostly of metals, r²SCAN+rVV10's barriers have a median error of 26% against 87 measurements, which misses our mark of 20%."], "members": [{"member": "Al", "r²SCAN+rVV10": 1.55, "PBEsol": 1.678, "RPBE": 1.312}, {"member": "Ti", "r²SCAN+rVV10": 1.602, "PBEsol": 1.725, "RPBE": 1.385}, {"member": "V", "r²SCAN+rVV10": 1.239, "PBEsol": 1.356, "RPBE": 1.07}, {"member": "Fe", "r²SCAN+rVV10": 1.498, "PBEsol": 1.5, "RPBE": 1.265}, {"member": "Co", "note": "Its own record lists a doubt.", "r²SCAN+rVV10": 1.445, "PBEsol": 1.367, "RPBE": 1.155}, {"member": "Ni", "note": "Its own record lists a doubt.", "r²SCAN+rVV10": 1.35, "PBEsol": 1.492, "RPBE": 1.199}, {"member": "Zr", "r²SCAN+rVV10": 1.705, "PBEsol": 1.822, "RPBE": 1.474}, {"member": "Nb", "r²SCAN+rVV10": 1.305, "PBEsol": 1.427, "RPBE": 1.135}, {"member": "Mo", "r²SCAN+rVV10": 1.017, "PBEsol": 1.138, "RPBE": 0.889}, {"member": "Ru", "r²SCAN+rVV10": 0.965, "PBEsol": 0.933, "RPBE": 0.756}, {"member": "Rh", "r²SCAN+rVV10": 1.073, "PBEsol": 1.186, "RPBE": 0.984}, {"member": "Pd", "r²SCAN+rVV10": 1.411, "PBEsol": 1.575, "RPBE": 1.321}, {"member": "Hf", "r²SCAN+rVV10": 1.679, "PBEsol": 1.811, "RPBE": 1.456}, {"member": "Ta", "r²SCAN+rVV10": 1.286, "PBEsol": 1.42, "RPBE": 1.119}, {"member": "W", "r²SCAN+rVV10": 0.973, "PBEsol": 1.1, "RPBE": 0.847}, {"member": "Re", "r²SCAN+rVV10": 0.784, "PBEsol": 0.856, "RPBE": 0.656}, {"member": "Os", "r²SCAN+rVV10": 0.587, "PBEsol": 0.675, "RPBE": 0.494}, {"member": "Ir", "r²SCAN+rVV10": 0.594, "PBEsol": 0.709, "RPBE": 0.53}, {"member": "Pt", "r²SCAN+rVV10": 1.049, "PBEsol": 1.169, "RPBE": 1.006}], "agreement": {"margin": 0.02, "all methods": {"on_each_member's_sign": {"agree": 19, "disagree": 0}, "on_each_pair's_order": {"agree": 158, "disagree": 6, "too_close_to_tell": 7}}, "PBEsol against r²SCAN+rVV10": {"on_each_member's_sign": {"agree": 19, "disagree": 0}, "on_each_pair's_order": {"agree": 159, "disagree": 5, "too_close_to_tell": 7}, "mean_difference": 0.0962, "mean_absolute_difference_as_percent_of_the_mean_size": 8.9, "mean_absolute_difference_in_changes_between_members_as_percent_of_their_mean_size": 15.1}, "RPBE against r²SCAN+rVV10": {"on_each_member's_sign": {"agree": 19, "disagree": 0}, "on_each_pair's_order": {"agree": 161, "disagree": 4, "too_close_to_tell": 6}, "mean_difference": -0.161, "mean_absolute_difference_as_percent_of_the_mean_size": 13.2, "mean_absolute_difference_in_changes_between_members_as_percent_of_their_mean_size": 20.1}}}]}